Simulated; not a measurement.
{"formula": "MgAuZn", "space_group": "P6_3/mmc", "property": "electric field gradients and quadrupole couplings", "method": {"name": "r²SCAN", "program": "dft", "known_error": "These runs use's own PAW data, which differ from the ground state's."}, "notes": ["The gradients are for atoms at rest. Vzz is the tensor's principal value of largest size. A coupling is the size of eQVzz/h, for the isotope's tabulated quadrupole moment Q (Stone, IAEA, INDC(NDS)-0833, 2021).", "Spin–orbit coupling is left out, which can move the gradients at and beside Au. In our tests it moved some heavy elements' by next to nothing, and Bi's in Bi₂Se₃ by over half."], "caution": "Some of these results are doubtful; see the notes after them.", "structure": {"cell": {"a": 4.463, "c": 5.903}, "sites": [["Mg", "2a", 0, 0, 0], ["Au", "2c", "1/3", "2/3", 0.25], ["Zn", "2d", "1/3", "2/3", 0.75]], "relaxed_in": "r²SCAN", "starting_structure": "a calculated one from the Alexandria database"}, "values": {"sites": {"Mg": {"Vzz_1e21_V_per_m2": -0.27, "asymmetry": 0.0, "isotope": "25Mg", "quadrupole_coupling_size_MHz": 1.28, "highest_NQR_line_MHz": 0.384}, "Au": {"Vzz_1e21_V_per_m2": 20.0, "asymmetry": 0.0, "Vzz_axis": "along c", "isotope": "197Au", "quadrupole_coupling_size_MHz": 264, "highest_NQR_line_MHz": 132}, "Zn": {"Vzz_1e21_V_per_m2": 6.28, "asymmetry": 0.0, "isotope": "67Zn", "quadrupole_coupling_size_MHz": 18.5, "highest_NQR_line_MHz": 5.56}}}, "ground_state": {"method": "r²SCAN", "program": "dft", "energy_above_hull_meV_per_atom": 0, "magnetic_order": "none"}, "notes_on_the_results": {"notes": ["By Löwdin's projections in the DFT code, Au's d orbitals hold 9.80 electrons, and dxy + dx²−y² − (dxz + dyz)/2 − dz² is −0.03, with z along the axis of Vzz. These counts move charge from anions to cations, so they compare only between sites with like neighbours, and to about 0.03 electron. A positive imbalance makes Vzz more positive, but uneven p orbitals, which aren't counted, often outweigh it.", "The gradient at Au is less sure than the known error says. Those of linear gold(I) were 11 to 38% too small, and those of square-planar gold(III) up to 1.9 mm/s off, most of all where the measured one is near zero.", "At Mg and Zn, a coarser mesh of k-points may change the gradient by up to a quarter, or by 0.04 × 10²¹ V/m² where it is small."]}, "run_times": {"this_property": ["r²SCAN single point with electric field gradients (6 atoms, 4,536 k-points): 27 s on 4 vCPUs (Intel Xeon).", "r²SCAN single point with electric field gradients on a coarser k-mesh as a check (6 atoms, 2,156 k-points): 23 s on 4 vCPUs (Intel Xeon).", "r²SCAN single point (6 atoms, 1,089 k-points): 16 s on 4 vCPUs (Intel Xeon).", "Together these used 4.4 vCPU-minutes."]}}